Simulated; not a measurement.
{"formula": "Pt5SnSi", "space_group": "P4/mmm", "property": "surface energy and work function", "of": {"face": "(0 0 1)", "termination": "half a plane of PtSn, with 2 Pt at 2.08 Å beneath it as cut"}, "method": {"name": "r²SCAN on a slab", "program": "dft", "known_error": "In our r²SCAN tests, work functions were 0.2 eV too low on average and up to 0.7 (37 faces of 16 crystals), and five elements' mean surface energies within 21% of measurement; compounds' are untested."}, "notes": ["The surface stress is rough: in our test on one face of a metal, it went from 0.8 to 1.9 N/m with the mesh and the thickness.", "The cut leaves half of one plane on each side, and a face that ends in a whole plane can have very different values.", "The cut breaks 37.9 Pt–Sn (2.81 to 2.88 Å) and 25.3 Pt–Pt (2.88 Å) bonds per nm², for the two new faces together.", "The slab is bare and stoichiometric. A learned potential (PET-OMat) chose its cut and starting positions, from which r²SCAN relaxed it. A reconstruction may have been missed, and no other thickness was tried.", "The values leave out spin–orbit coupling."], "structure": {"cell": {"a": 3.978, "c": 7.042}, "sites": [["Pt", "1a", 0, 0, 0], ["Pt", "4i", 0, 0.5, 0.2956], ["Sn", "1c", 0.5, 0.5, 0], ["Si", "1b", 0, 0, 0.5]], "relaxed_in": "r²SCAN", "starting_structure": "a calculated one from the Materials Project", "slab": {"atoms": 28, "thickness_A": 14.1, "surface_cell": {"a": 3.98, "b": 7.96, "gamma": 90.0}}}, "values": {"surface_energy_J_per_m2": 1.73, "work_function_eV": 4.5, "tensile_surface_stress_averaged_over_directions_N_per_m": 2.7, "outer_atoms_move_out_from_slab_middle_A": {"Pt": -0.18, "Sn": -0.19}}, "ground_state": {"method": "r²SCAN", "program": "dft", "energy_above_hull_meV_per_atom": 0, "magnetic_order": "none"}, "notes_on_the_results": {"notes": ["Another cut of this face gives 1.68 J/m², as the mean of its two sides."]}, "run_times": {"this_property": ["The learned potential PET-OMat, first guess at the structure, which DFT may not use (7 atoms): 8 s on 4 vCPUs (Intel Xeon).", "The learned potential PET-OMat, screening and relaxations of candidate slabs, 3 runs (at most 112 atoms): from 35 s (1 face) to 3.0 min (13 faces) on 16 vCPUs, summing to 4.2 min.", "r²SCAN relaxation in a fixed cell, 2 runs (cell with vacuum, 4 steps): 20 s (14 atoms, 100 k-points) and 75 s (35 atoms, 28 k-points) on 4 vCPUs.", "r²SCAN single point, 4 runs: from 16 s (7 atoms, 1,960 k-points) to 1.9 min (35 atoms, 60 k-points, cell with vacuum) on 4 vCPUs, summing to 3.7 min.", "r²SCAN relaxation in a fixed cell, 3 runs (cell with vacuum): from 62 s (28 atoms, 50 k-points, 6 steps) to 2.1 min (56 atoms, 30 k-points, 6 steps) on 16 vCPUs (Intel Xeon), summing to 4.2 min.", "r²SCAN single point, 5 runs: from 26 s (14 atoms, 952 k-points) to 2.4 min (56 atoms, 56 k-points, cell with vacuum) on 16 vCPUs (Intel Xeon), summing to 6.4 min.", "r²SCAN single point (7 atoms, 1,904 k-points): 51 s on 4 vCPUs (Intel Xeon).", "Together these used 4.4 vCPU-hours.", "These runs were for 5 cuts of its faces together."]}}